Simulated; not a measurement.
{"formula": "SrAg3Al3", "space_group": "P2_1/m", "property": "electric field gradients and quadrupole couplings", "method": {"name": "r²SCAN", "program": "dft", "known_error": "In our tests on 74 crystals, 83 quadrupole couplings of various elements lay typically 10% from the measured ones, and within 25% four times in five, though small ones can be far off."}, "notes": ["The gradients are for atoms at rest. Vzz is the tensor's principal value of largest size. A coupling is the size of eQVzz/h, for the isotope's tabulated quadrupole moment Q (Stone, IAEA, INDC(NDS)-0833, 2021). A site's number counts its element's sites in the structure's order."], "caution": "Some of these results are doubtful; see the notes after them.", "structure": {"cell": {"a": 7.147, "b": 4.652, "c": 8.654, "beta": 90.94}, "sites": [["Sr", "2e", 0.0814, 0.25, 0.1683], ["Ag", "2e", 0.2739, 0.25, 0.8179], ["Ag", "2e", 0.6287, 0.25, 0.0021], ["Ag", "2e", 0.9058, 0.25, 0.53], ["Al", "2e", 0.285, 0.25, 0.5051], ["Al", "2e", 0.6027, 0.25, 0.3201], ["Al", "2e", 0.6078, 0.25, 0.6859]], "relaxed_in": "r²SCAN", "starting_structure": "a calculated one from the Alexandria database"}, "values": {"sites": {"Sr": {"Vzz_1e21_V_per_m2": -2.22, "asymmetry": 0.23, "isotope": "87Sr", "quadrupole_coupling_size_MHz": 16.4, "highest_NQR_line_MHz": 2.71}, "Ag1": {"Vzz_1e21_V_per_m2": 4.69, "asymmetry": 0.03}, "Ag2": {"Vzz_1e21_V_per_m2": 5.43, "asymmetry": 0.54}, "Ag3": {"Vzz_1e21_V_per_m2": 10.2, "asymmetry": 0.05}, "Al1": {"Vzz_1e21_V_per_m2": -1.22, "asymmetry": 0.21, "Vzz_axis": "at 59° to its shortest bond (to Ag)", "isotope": "27Al", "quadrupole_coupling_size_MHz": 4.33, "highest_NQR_line_MHz": 1.29}, "Al2": {"Vzz_1e21_V_per_m2": 1.26, "asymmetry": 0.25, "Vzz_axis": "at 39° to its shortest bond (to Ag)", "isotope": "27Al", "quadrupole_coupling_size_MHz": 4.46, "highest_NQR_line_MHz": 1.32}, "Al3": {"Vzz_1e21_V_per_m2": -1.35, "asymmetry": 0.73, "Vzz_axis": "along a", "isotope": "27Al", "quadrupole_coupling_size_MHz": 4.8, "highest_NQR_line_MHz": 1.33}}}, "ground_state": {"method": "r²SCAN", "program": "dft", "energy_above_hull_meV_per_atom": 108, "magnetic_order": "none"}, "notes_on_the_results": {"notes": ["By Löwdin's projections, Al1's p orbital along the axis of Vzz holds 0.87 electrons, and the two across it 0.78 each on average; Al2's p orbital along the axis of Vzz holds 0.74 electrons, and the two across it 0.80 each on average; Al3's p orbital along the axis of Vzz holds 0.85 electrons, and the two across it 0.76 each on average. These counts move charge from anions to cations, so they compare only between sites with like neighbours, and to about 0.03 electron. In our tests an imbalance of under 0.2 electron followed the gradient poorly.", "At Sr, Ag1, Ag2 and Ag3, a coarser mesh of k-points may change the gradient by up to a quarter, or by 0.04 × 10²¹ V/m² where it is small."]}, "run_times": {"this_property": ["r²SCAN single point with electric field gradients, 2 runs (14 atoms): 8 s (320 k-points) and 27 s (660 k-points) on 16 vCPUs.", "r²SCAN single point (14 atoms, 320 k-points): 23 s on 16 vCPUs (Intel Xeon).", "Together these used 15 vCPU-minutes."]}}